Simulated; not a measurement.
{"formula": "La3CuO6", "space_group": "Cmc2_1", "property": "orbital make-up of the electronic states", "method": {"name": "r²SCAN, with Löwdin's projections of the states", "program": "our DFT code", "known_error": "In our tests on 61 crystals, our DFT code and VASP agreed within 0.05 eV on a centre and 1 point on a share nine times in ten, but another choice of orbitals often changes a share by 10 to 60% of itself, and typically moves a centre by 0.1 eV, or by 0.3 for an early metal's d and 0.7 for a metal's p."}, "notes": ["Our DFT code projects the states on free atoms' orbitals, made orthogonal by Löwdin's method, and our own script averages over energy, so counts and shares are approximate.", "A shell's centre is the mean energy of the middle 80% of its filled states, over all its element's atoms, and its marks are the means around their 10% and 90% points. Its count includes its share of the bonds, so a formally empty shell has one too.", "What a shell has below the lowest energy that is counted, as in the 2s bands of N, O and F, is left out, so its count can be short.", "Energies are from the valence-band top, and states are counted down to −12 eV. A shell may have gaps between its marks, so its centre is a mean and needn't be a level. Weight in a distant band can pull a mark far out, and the centre too.", "The shares of the highest filled and the lowest empty state are means over any states that are degenerate with them. Those within 0.3 eV can differ, since a flatter band nearby can outweigh that state.", "The rest of the states lies in shells that aren't named, such as most elements' outer s, or in no orbital, as between the atoms. Most metals' empty p shells aren't projected on, so their neighbours' counts and shares take in part of that weight.", "The d shell of La is wide enough to take in part of the neighbours' states, so its weight in the filled states can be too high.", "The f shell of La is empty in the free atom, so its count is mixed in from other states, and its weight in the filled states depends much on the projection.", "The remaining notes are on the crystal's structure and ground state.", "r²SCAN can choose the wrong magnetic order, or give one to a crystal that really has none."], "caution": "The crystal's structure or ground state is in some doubt; see the notes after the results.", "structure": {"cell": {"a": 9.367, "b": 11.782, "c": 5.731}, "sites": [["La", "4a", 0, 0.1058, 0], ["La", "8b", 0.1941, 0.3924, 0.036], ["Cu", "4a", 0, 0.3112, 0.5675], ["O", "4a", 0, 0.2865, 0.2427], ["O", "4a", 0, 0.4522, 0.7315], ["O", "8b", 0.1499, 0.2424, 0.7395], ["O", "8b", 0.159, 0.0108, 0.2718]], "relaxed_in": "r²SCAN", "starting_structure": "a calculated one from the Alexandria database"}, "values": {"filled_shells": {"La 5d": {"electrons_per_atom": 1.1, "centre_eV": -2.4, "lower_mark_eV": -3.8, "upper_mark_eV": -1.2}, "La 4f": {"electrons_per_atom": 0.2, "centre_eV": -1.49, "lower_mark_eV": -3.0, "upper_mark_eV": -0.6}, "Cu 3d": {"electrons_per_atom": 9.0, "centre_eV": -3.36, "lower_mark_eV": -4.9, "upper_mark_eV": -0.8}, "O 2p": {"electrons_per_atom": 4.8, "centre_eV": -1.97, "lower_mark_eV": -3.8, "upper_mark_eV": -0.7}}, "shares_within_0.3_eV_of_the_valence_band_top_percent": {"O 2p": 63, "Cu 3d": 28, "La 5d": 3, "La 4f": 2, "the rest": 4}, "shares_within_0.3_eV_of_the_conduction_band_bottom_percent": {"O 2p": 51, "Cu 3d": 40, "La 5d": 3, "La 4f": 2, "the rest": 4}, "shares_of_the_highest_filled_state_percent": {"O 2p": 69, "Cu 3d": 24, "La 4f": 2, "La 5d": 1, "the rest": 3}, "shares_of_the_lowest_empty_state_percent": {"O 2p": 48, "Cu 3d": 41, "La 5d": 6, "La 4f": 1, "the rest": 4}, "other_spins_edge_below_the_valence_band_top_eV": 0.34, "other_spins_edge_above_the_conduction_band_bottom_eV": 3.4, "top_and_bottom_have_opposite_spins": false}, "ground_state": {"method": "r²SCAN", "program": "our DFT code", "energy_above_hull_meV_per_atom": 85, "magnetic_order": "ferromagnetic"}, "notes_on_the_results": {"notes": ["The remaining notes are on the crystal's structure and ground state.", "Another structure of this formula, one from OQMD in space group P2/m, lies 83 meV per atom below the crystal.", "Without a U, the gap in r²SCAN of a compound with moments on an open d shell can be several times too narrow."]}, "run_times": {"this_property": ["Our DFT code, r²SCAN single point with density of states (20 atoms, 80 k-points, 640-point k-mesh for the density of states, spin-polarised): 2.4 min on 16 vCPUs (AMD EPYC)."]}}